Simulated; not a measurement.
{"material": "amorphous Zn₀.₆Al₀.₄O₁.₂ on GaN", "family": "amorphous insulators on GaN and silicon carbide", "design": {"channel": "GaN", "host": "Zn", "guest": "Al", "share": 0.4, "nitrogen": 0}, "what": "one periodic stack of amorphous Zn₀.₆Al₀.₄O₁.₂ and GaN(0001), with two interfaces", "formula": "Al26Ga120Zn39H18N120O87", "method": "Quenched from the melt with the learned potential PET-MAD, and partly relaxed in r²SCAN with the channel's inner planes held. The barriers use this stack's line-up, HSE06 edges for the channel, and dielectric-dependent PBE0 edges for the vibrating glass. The channel is two mirrored halves, whose backs are capped with hydrogen and face each other across a gap.", "check_against_measurements": {"summary": "Barriers for holes were compared with 18 photoemission values from three groups, mostly of simple oxides on GaN. A change of insulator within one group's values was 0.63 eV off, against 1.03 eV for predicting no change, but among the metal oxides alone it was hardly better than predicting no change. Barriers for electrons failed the same check (1.6 eV off, no better than no change), and oxynitrides, the interface's own dipole and the other properties are unchecked.", "properties": {"barrier for holes": {"bar": "missed, with an error in a change of 0.63 eV, where 0.5 was allowed and predicting no change gives 1.03", "least_change_taken_as_resolved": "0.65 eV"}}, "failed": {"barrier for electrons": "an error in a change of 1.63 eV, against a bar of 0.50 and 1.60 for predicting no change"}}, "known_limit": "Against 12 measured cases on GaN and SiC, ten of this method's conduction edges were within about 0.8 eV, as often high as low. MgO's was about 3 eV too low, and that of an oxide of Al and Ti 1.5 eV too high. So a change in the barrier for electrons between insulators was no better than predicting none.", "caveats": ["By our own rule, a cell is partly crystallised if its cations' strongest Bragg peak is over half a perfect crystal's. Glassy ones have 0.15 to 0.4 of it, and some lie between.", "The hybrid's gaps of these glasses can miss those of real films by about 2 eV either way. Silica's is 9.9 eV against a measured 8.9 (Afanas'ev and Stesmans, 2000), and MgO's barriers on GaN are 2.3 eV for holes and 0.1 for electrons, against a measured 1.2 and 2.8 (Supardan and colleagues, 2019)."], "against_photoemission": "This very pair wasn't compared. In the check's ZnO on GaN, the barrier for holes is 0.71 eV below one group's measured value. This design may miss by another amount.", "quench_ps": 14.1, "partly_crystallised": false, "strongest_bragg_peak_of_the_cations": 0.272, "barriers_ev": {"electrons": 0.472, "holes": 1.115}, "r2scan_gap_at_one_k_point_ev": 1.989, "largest_force_left_ev_angstrom": 0.084, "structure_from_learned_potential": {"lattice_angstrom": [[9.567, 5.524, 0.0], [-9.567, 5.524, 0.0], [0.0, 0.0, 48.501]], "sites_fractional": [["Ga", 0.0038, 0.507, 0.5793], ["Ga", 0.1699, 0.8374, 0.5787], ["Ga", 0.0021, 0.0033, 0.5767], ["Ga", 0.1681, 0.3351, 0.578], ["Ga", 0.3349, 0.6693, 0.5795], ["Ga", 0.3358, 0.1692, 0.5756], ["Ga", 0.5001, 0.5016, 0.5795], ["Ga", 0.6696, 0.8391, 0.578], ["Ga", 0.5039, 0.0033, 0.577], ["Ga", 0.6721, 0.3377, 0.5791], ["Ga", 0.8334, 0.6691, 0.5792], ["Ga", 0.8343, 0.1705, 0.5771], ["N", 0.1703, 0.6711, 0.5656], ["N", 0.335, 0.0015, 0.5645], ["N", 0.1676, 0.17, 0.5641], ["N", 0.3346, 0.5018, 0.566], ["N", 0.5008, 0.8335, 0.565], ["N", 0.5052, 0.3385, 0.5656], ["N", 0.6662, 0.6684, 0.566], ["N", 0.8361, 0.0038, 0.5646], ["N", 0.6692, 0.1721, 0.5644], ["N", 0.8364, 0.5045, 0.5657], ["N", 0.001, 0.8349, 0.5655], ["N", 0.0037, 0.3391, 0.5655], ["Ga", 0.1673, 0.6671, 0.5253], ["Ga", 0.3332, 0.9994, 0.5245], ["Ga", 0.1665, 0.1673, 0.5242], ["Ga", 0.3338, 0.5005, 0.5253], ["Ga", 0.4998, 0.8328, 0.5249], ["Ga", 0.5016, 0.3348, 0.525], ["Ga", 0.6666, 0.6667, 0.5254], ["Ga", 0.8334, 0.0003, 0.5245], ["Ga", 0.6669, 0.1677, 0.5246], ["Ga", 0.8339, 0.5005, 0.5253], ["Ga", 0.0001, 0.833, 0.5251], ["Ga", 0.0007, 0.3345, 0.5251], ["N", 0.0, 0.5, 0.5118], ["N", 0.1667, 0.8333, 0.5118], ["N", 0.0, 0.0, 0.5118], ["N", 0.1667, 0.3333, 0.5118], ["N", 0.3333, 0.6667, 0.5118], ["N", 0.3333, 0.1667, 0.5118], ["N", 0.5, 0.5, 0.5118], ["N", 0.6667, 0.8333, 0.5118], ["N", 0.5, 0.0, 0.5118], ["N", 0.6667, 0.3333, 0.5118], ["N", 0.8333, 0.6667, 0.5118], ["N", 0.8333, 0.1667, 0.5118], ["Ga", 0.0, 0.5, 0.4714], ["Ga", 0.1667, 0.8333, 0.4714], ["Ga", 0.0, 0.0, 0.4714], ["Ga", 0.1667, 0.3333, 0.4714], ["Ga", 0.3333, 0.6667, 0.4714], ["Ga", 0.3333, 0.1667, 0.4714], ["Ga", 0.5, 0.5, 0.4714], ["Ga", 0.6667, 0.8333, 0.4714], ["Ga", 0.5, 0.0, 0.4714], ["Ga", 0.6667, 0.3333, 0.4714], ["Ga", 0.8333, 0.6667, 0.4714], ["Ga", 0.8333, 0.1667, 0.4714], ["N", 0.1667, 0.6667, 0.4582], ["N", 0.3333, 1.0, 0.4582], ["N", 0.1667, 0.1667, 0.4582], ["N", 0.3333, 0.5, 0.4582], ["N", 0.5, 0.8333, 0.4582], ["N", 0.5, 0.3333, 0.4582], ["N", 0.6667, 0.6667, 0.4582], ["N", 0.8333, 1.0, 0.4582], ["N", 0.6667, 0.1667, 0.4582], ["N", 0.8333, 0.5, 0.4582], ["N", 0.0, 0.8333, 0.4582], ["N", 1.0, 0.3333, 0.4582], ["Ga", 0.1667, 0.6667, 0.4179], ["Ga", 0.3333, 1.0, 0.4179], ["Ga", 0.1667, 0.1667, 0.4179], ["Ga", 0.3333, 0.5, 0.4179], ["Ga", 0.5, 0.8333, 0.4179], ["Ga", 0.5, 0.3333, 0.4179], ["Ga", 0.6667, 0.6667, 0.4179], ["Ga", 0.8333, 1.0, 0.4179], ["Ga", 0.6667, 0.1667, 0.4179], ["Ga", 0.8333, 0.5, 0.4179], ["Ga", 0.0, 0.8333, 0.4179], ["Ga", 1.0, 0.3333, 0.4179], ["N", 0.0, 0.5, 0.4047], ["N", 0.1667, 0.8333, 0.4047], ["N", 0.0, 0.0, 0.4047], ["N", 0.1667, 0.3333, 0.4047], ["N", 0.3333, 0.6667, 0.4047], ["N", 0.3333, 0.1667, 0.4047], ["N", 0.5, 0.5, 0.4047], ["N", 0.6667, 0.8333, 0.4047], ["N", 0.5, 0.0, 0.4047], ["N", 0.6667, 0.3333, 0.4047], ["N", 0.8333, 0.6667, 0.4047], ["N", 0.8333, 0.1667, 0.4047], ["Ga", 0.0, 0.5, 0.3643], ["Ga", 0.1667, 0.8333, 0.3643], ["Ga", 0.0, 0.0, 0.3643], ["Ga", 0.1667, 0.3333, 0.3643], ["Ga", 0.3333, 0.6667, 0.3643], ["Ga", 0.3333, 0.1667, 0.3643], ["Ga", 0.5, 0.5, 0.3643], ["Ga", 0.6667, 0.8333, 0.3643], ["Ga", 0.5, 0.0, 0.3643], ["Ga", 0.6667, 0.3333, 0.3643], ["Ga", 0.8333, 0.6667, 0.3643], ["Ga", 0.8333, 0.1667, 0.3643], ["N", 0.1667, 0.6667, 0.3511], ["N", 0.3333, 1.0, 0.3511], ["N", 0.1667, 0.1667, 0.3511], ["N", 0.3333, 0.5, 0.3511], ["N", 0.5, 0.8333, 0.3511], ["N", 0.5, 0.3333, 0.3511], ["N", 0.6667, 0.6667, 0.3511], ["N", 0.8333, 1.0, 0.3511], ["N", 0.6667, 0.1667, 0.3511], ["N", 0.8333, 0.5, 0.3511], ["N", 0.0, 0.8333, 0.3511], ["N", 1.0, 0.3333, 0.3511], ["H", 0.3333, 1.0, 0.3301], ["H", 0.1667, 0.1667, 0.3301], ["H", 0.3333, 0.5, 0.3301], ["H", 0.5, 0.8333, 0.3301], ["H", 0.6667, 0.6667, 0.3301], ["H", 0.6667, 0.1667, 0.3301], ["H", 0.8333, 0.5, 0.3301], ["H", 0.0, 0.8333, 0.3301], ["H", 1.0, 0.3333, 0.3301], ["Ga", 0.9923, 0.4961, 0.0011], ["Ga", 0.1656, 0.832, 0.0002], ["Ga", 0.9978, 0.9994, 0.9996], ["Ga", 0.1656, 0.3321, 0.003], ["Ga", 0.3278, 0.6649, 0.0025], ["Ga", 0.3287, 0.1625, 0.9985], ["Ga", 0.5007, 0.5007, 0.9995], ["Ga", 0.6615, 0.8297, 0.9983], ["Ga", 0.4995, 0.9969, 0.9997], ["Ga", 0.6636, 0.3275, 0.0008], ["Ga", 0.8292, 0.6637, 0.9992], ["Ga", 0.8368, 0.1652, 0.9991], ["N", 0.1612, 0.664, 0.014], ["N", 0.3328, 0.9983, 0.0129], ["N", 0.1655, 0.1644, 0.0138], ["N", 0.3327, 0.4999, 0.0138], ["N", 0.4963, 0.8298, 0.0133], ["N", 0.4959, 0.3305, 0.0121], ["N", 0.6646, 0.6665, 0.0132], ["N", 0.8297, 0.9962, 0.0123], ["N", 0.6686, 0.1623, 0.0131], ["N", 0.8273, 0.4969, 0.0139], ["N", 0.9979, 0.8323, 0.0122], ["N", 0.9976, 0.332, 0.0137], ["Ga", 0.1658, 0.6666, 0.054], ["Ga", 0.3336, 0.0, 0.0532], ["Ga", 0.167, 0.1656, 0.0537], ["Ga", 0.3341, 0.5002, 0.054], ["Ga", 0.5005, 0.8335, 0.0535], ["Ga", 0.4992, 0.3329, 0.0529], ["Ga", 0.6666, 0.667, 0.0531], ["Ga", 0.8326, 0.9994, 0.0529], ["Ga", 0.6673, 0.166, 0.0533], ["Ga", 0.8323, 0.4999, 0.0537], ["Ga", 0.9995, 0.8331, 0.053], ["Ga", 0.9989, 0.3329, 0.0539], ["N", 0.0, 0.5, 0.0667], ["N", 0.1667, 0.8333, 0.0667], ["N", 0.0, 0.0, 0.0667], ["N", 0.1667, 0.3333, 0.0667], ["N", 0.3333, 0.6667, 0.0667], ["N", 0.3333, 0.1667, 0.0667], ["N", 0.5, 0.5, 0.0667], ["N", 0.6667, 0.8333, 0.0667], ["N", 0.5, 0.0, 0.0667], ["N", 0.6667, 0.3333, 0.0667], ["N", 0.8333, 0.6667, 0.0667], ["N", 0.8333, 0.1667, 0.0667], ["Ga", 0.0, 0.5, 0.1071], ["Ga", 0.1667, 0.8333, 0.1071], ["Ga", 0.0, 0.0, 0.1071], ["Ga", 0.1667, 0.3333, 0.1071], ["Ga", 0.3333, 0.6667, 0.1071], ["Ga", 0.3333, 0.1667, 0.1071], ["Ga", 0.5, 0.5, 0.1071], ["Ga", 0.6667, 0.8333, 0.1071], ["Ga", 0.5, 0.0, 0.1071], ["Ga", 0.6667, 0.3333, 0.1071], ["Ga", 0.8333, 0.6667, 0.1071], ["Ga", 0.8333, 0.1667, 0.1071], ["N", 0.1667, 0.6667, 0.1203], ["N", 0.3333, 1.0, 0.1203], ["N", 0.1667, 0.1667, 0.1203], ["N", 0.3333, 0.5, 0.1203], ["N", 0.5, 0.8333, 0.1203], ["N", 0.5, 0.3333, 0.1203], ["N", 0.6667, 0.6667, 0.1203], ["N", 0.8333, 1.0, 0.1203], ["N", 0.6667, 0.1667, 0.1203], ["N", 0.8333, 0.5, 0.1203], ["N", 0.0, 0.8333, 0.1203], ["N", 1.0, 0.3333, 0.1203], ["Ga", 0.1667, 0.6667, 0.1606], ["Ga", 0.3333, 1.0, 0.1606], ["Ga", 0.1667, 0.1667, 0.1606], ["Ga", 0.3333, 0.5, 0.1606], ["Ga", 0.5, 0.8333, 0.1606], ["Ga", 0.5, 0.3333, 0.1606], ["Ga", 0.6667, 0.6667, 0.1606], ["Ga", 0.8333, 1.0, 0.1606], ["Ga", 0.6667, 0.1667, 0.1606], ["Ga", 0.8333, 0.5, 0.1606], ["Ga", 0.0, 0.8333, 0.1606], ["Ga", 1.0, 0.3333, 0.1606], ["N", 0.0, 0.5, 0.1738], ["N", 0.1667, 0.8333, 0.1738], ["N", 0.0, 0.0, 0.1738], ["N", 0.1667, 0.3333, 0.1738], ["N", 0.3333, 0.6667, 0.1738], ["N", 0.3333, 0.1667, 0.1738], ["N", 0.5, 0.5, 0.1738], ["N", 0.6667, 0.8333, 0.1738], ["N", 0.5, 0.0, 0.1738], ["N", 0.6667, 0.3333, 0.1738], ["N", 0.8333, 0.6667, 0.1738], ["N", 0.8333, 0.1667, 0.1738], ["Ga", 0.0, 0.5, 0.2142], ["Ga", 0.1667, 0.8333, 0.2142], ["Ga", 0.0, 0.0, 0.2142], ["Ga", 0.1667, 0.3333, 0.2142], ["Ga", 0.3333, 0.6667, 0.2142], ["Ga", 0.3333, 0.1667, 0.2142], ["Ga", 0.5, 0.5, 0.2142], ["Ga", 0.6667, 0.8333, 0.2142], ["Ga", 0.5, 0.0, 0.2142], ["Ga", 0.6667, 0.3333, 0.2142], ["Ga", 0.8333, 0.6667, 0.2142], ["Ga", 0.8333, 0.1667, 0.2142], ["N", 0.1667, 0.6667, 0.2274], ["N", 0.3333, 1.0, 0.2274], ["N", 0.1667, 0.1667, 0.2274], ["N", 0.3333, 0.5, 0.2274], ["N", 0.5, 0.8333, 0.2274], ["N", 0.5, 0.3333, 0.2274], ["N", 0.6667, 0.6667, 0.2274], ["N", 0.8333, 1.0, 0.2274], ["N", 0.6667, 0.1667, 0.2274], ["N", 0.8333, 0.5, 0.2274], ["N", 0.0, 0.8333, 0.2274], ["N", 1.0, 0.3333, 0.2274], ["H", 0.3333, 1.0, 0.2484], ["H", 0.1667, 0.1667, 0.2484], ["H", 0.3333, 0.5, 0.2484], ["H", 0.5, 0.8333, 0.2484], ["H", 0.6667, 0.6667, 0.2484], ["H", 0.6667, 0.1667, 0.2484], ["H", 0.8333, 0.5, 0.2484], ["H", 0.0, 0.8333, 0.2484], ["H", 1.0, 0.3333, 0.2484], ["O", 0.4125, 0.1049, 0.7085], ["Al", 0.9223, 0.147, 0.786], ["Al", 0.1676, 0.1972, 0.7421], ["O", 0.8052, 0.6457, 0.962], ["Zn", 0.7739, 0.6336, 0.7422], ["Al", 0.3893, 0.7614, 0.731], ["Al", 0.0841, 0.6652, 0.7357], ["O", 0.3059, 0.5046, 0.9167], ["O", 0.2571, 0.9994, 0.7713], ["O", 0.4958, 0.4987, 0.6189], ["Al", 0.1439, 0.8599, 0.7902], ["O", 0.4679, 0.1745, 0.6578], ["O", 0.2265, 0.6873, 0.861], ["O", 0.2229, 0.4694, 0.6723], ["Zn", 0.2475, 0.9779, 0.7312], ["Zn", 0.7997, 0.4816, 0.9465], ["O", 0.831, 0.6768, 0.6176], ["O", 0.9641, 0.7852, 0.7965], ["O", 0.0985, 0.0275, 0.7275], ["O", 0.9588, 0.6982, 0.8657], ["Al", 0.0976, 0.7097, 0.8449], ["O", 0.6403, 0.8184, 0.9605], ["Al", 0.0632, 0.4669, 0.6869], ["O", 0.9091, 0.3518, 0.6651], ["Zn", 0.6132, 0.492, 0.8924], ["Zn", 0.0278, 0.4295, 0.8028], ["Zn", 0.44, 0.817, 0.8535], ["Al", 0.3741, 0.0041, 0.8318], ["O", 0.3338, 0.6645, 0.618], ["O", 0.9525, 0.6933, 0.7215], ["O", 0.7716, 0.5372, 0.7768], ["O", 0.1654, 0.8157, 0.9616], ["O", 0.9919, 0.8438, 0.671], ["O", 0.5525, 0.1828, 0.7671], ["Zn", 0.6035, 0.2183, 0.7244], ["O", 0.5842, 0.1475, 0.9156], ["Zn", 0.8328, 0.0155, 0.6343], ["O", 0.1702, 0.8464, 0.6172], ["O", 0.2521, 0.7968, 0.726], ["O", 0.6782, 0.3435, 0.618], ["O", 0.907, 0.3733, 0.7699], ["O", 0.9289, 0.9908, 0.8703], ["Al", 0.3193, 0.4961, 0.9516], ["O", 0.5942, 0.4828, 0.8463], ["Al", 0.3739, 0.2139, 0.685], ["O", 0.7507, 0.7882, 0.7621], ["Zn", 0.7049, 0.1543, 0.9447], ["O", 0.2808, 0.2811, 0.7128], ["Al", 0.8389, 0.1822, 0.6855], ["O", 0.5218, 0.8537, 0.7073], ["O", 0.6375, 0.6425, 0.7112], ["Al", 0.9485, 0.3202, 0.737], ["O", 0.193, 0.8691, 0.8257], ["O", 0.0193, 0.0322, 0.9619], ["Zn", 0.1348, 0.2538, 0.6825], ["O", 0.665, 0.4179, 0.7244], ["O", 0.6644, 0.3045, 0.9631], ["Zn", 0.7623, 0.9593, 0.7428], ["Zn", 0.6702, 0.6786, 0.9428], ["Al", 0.2511, 0.3558, 0.8933], ["O", 0.5154, 0.9962, 0.962], ["O", 0.4556, 0.68, 0.8337], ["O", 0.3148, 0.1364, 0.9605], ["O", 0.1656, 0.3183, 0.6179], ["O", 0.777, 0.2142, 0.7193], ["Zn", 0.6578, 0.1685, 0.6354], ["Zn", 0.5049, 0.837, 0.6377], ["O", 0.4955, 0.5533, 0.7876], ["O", 0.7851, 0.5562, 0.6718], ["Al", 0.1407, 0.6535, 0.95], ["O", 0.0182, 0.0177, 0.6158], ["O", 0.7004, 0.6885, 0.9034], ["Al", 0.0837, 0.0782, 0.8893], ["O", 0.4824, 0.4028, 0.6779], ["Zn", 0.4866, 0.8232, 0.9436], ["Zn", 0.3411, 0.5154, 0.6388], ["Zn", 0.9855, 0.1044, 0.8385], ["O", 0.5116, 0.0067, 0.6143], ["Al", 0.2529, 0.6139, 0.8946], ["Al", 0.3835, 0.2976, 0.8505], ["Zn", 0.1936, 0.7016, 0.6408], ["Zn", 0.9766, 0.9743, 0.6948], ["O", 0.0679, 0.6247, 0.6732], ["O", 0.9851, 0.2504, 0.8161], ["Al", 0.5451, 0.5847, 0.8238], ["O", 0.6817, 0.8537, 0.6161], ["O", 0.4169, 0.3646, 0.8861], ["Zn", 0.9998, 0.3352, 0.6313], ["Zn", 0.4868, 0.9909, 0.6858], ["Al", 0.6309, 0.7887, 0.695], ["Zn", 0.7216, 0.3531, 0.7682], ["Zn", 0.4791, 0.1668, 0.9445], ["Zn", 0.8471, 0.4814, 0.6407], ["O", 0.834, 0.1757, 0.6149], ["Al", 0.9348, 0.613, 0.7908], ["O", 0.1714, 0.3414, 0.9643], ["O", 0.9396, 0.1107, 0.6657], ["O", 0.3523, 0.4023, 0.8266], ["O", 0.7914, 0.9327, 0.706], ["O", 0.4766, 0.8157, 0.7633], ["Zn", 0.2542, 0.5119, 0.8386], ["O", 0.2327, 0.521, 0.7971], ["O", 0.4404, 0.9829, 0.8624], ["Zn", 0.7871, 0.6265, 0.8462], ["O", 0.1061, 0.2118, 0.9137], ["O", 0.0129, 0.2885, 0.7042], ["O", 0.0251, 0.2208, 0.7549], ["O", 0.2959, 0.6437, 0.9625], ["O", 0.4797, 0.5166, 0.9619], ["Zn", 0.3523, 0.0057, 0.635], ["Zn", 0.4715, 0.9773, 0.9], ["O", 0.3229, 0.1727, 0.6132], ["O", 0.4097, 0.7825, 0.9058], ["Al", 0.9533, 0.6835, 0.685], ["O", 0.9335, 0.0078, 0.8014], ["Zn", 0.5636, 0.0168, 0.7785], ["Zn", 0.5455, 0.6668, 0.7553], ["O", 0.1898, 0.4506, 0.8738], ["Zn", 0.3864, 0.7293, 0.7976], ["O", 0.1199, 0.6223, 0.9143], ["O", 0.2803, 0.2727, 0.7716], ["Zn", 0.8816, 0.8202, 0.8928], ["O", 0.3622, 0.8606, 0.6583], ["O", 0.2198, 0.1639, 0.6632], ["Zn", 0.6694, 0.6778, 0.6343], ["O", 0.3967, 0.173, 0.8273], ["Zn", 0.1431, 0.9685, 0.945], ["O", 0.0965, 0.6945, 0.7719], ["Zn", 0.0015, 0.8406, 0.6321], ["Al", 0.0352, 0.1874, 0.9479], ["O", 0.8742, 0.1775, 0.9597], ["Al", 0.8318, 0.8291, 0.7955], ["O", 0.0765, 0.9387, 0.9077], ["O", 0.5699, 0.7212, 0.6618], ["O", 0.0492, 0.5026, 0.7233], ["O", 0.7658, 0.4674, 0.9073], ["Zn", 0.9488, 0.5844, 0.898], ["Al", 0.6434, 0.4974, 0.6953], ["Al", 0.1747, 0.1651, 0.6288], ["O", 0.3741, 0.5941, 0.7317], ["O", 0.7531, 0.0629, 0.7722], ["O", 0.4441, 0.9265, 0.8098], ["O", 0.0115, 0.5127, 0.6175], ["Al", 0.3201, 0.4209, 0.7912], ["O", 0.9908, 0.5696, 0.8212], ["O", 0.6744, 0.079, 0.668], ["Zn", 0.3709, 0.4806, 0.7024], ["Zn", 0.3908, 0.1844, 0.7847], ["Zn", 0.5035, 0.3338, 0.6346], ["O", 0.1993, 0.1981, 0.8646], ["O", 0.9875, 0.5145, 0.9634], ["O", 0.7234, 0.7257, 0.8222]]}, "structure_after_r2scan": {"lattice_angstrom": [[9.567, 5.524, 0.0], [-9.567, 5.524, 0.0], [0.0, 0.0, 48.501]], "sites_fractional": [["Ga", 0.0038, 0.5047, 0.58], ["Ga", 0.1698, 0.8367, 0.5793], ["Ga", 0.0022, 0.0025, 0.577], ["Ga", 0.1677, 0.3339, 0.5779], ["Ga", 0.335, 0.6693, 0.5795], ["Ga", 0.3356, 0.1684, 0.5758], ["Ga", 0.5, 0.5014, 0.5794], ["Ga", 0.6698, 0.8394, 0.5774], ["Ga", 0.5037, 0.003, 0.5773], ["Ga", 0.6721, 0.3373, 0.5792], ["Ga", 0.8337, 0.669, 0.5793], ["Ga", 0.8332, 0.1707, 0.5769], ["N", 0.1695, 0.6703, 0.566], ["N", 0.3346, 0.0008, 0.5647], ["N", 0.1677, 0.1692, 0.5641], ["N", 0.3342, 0.5015, 0.566], ["N", 0.5006, 0.8337, 0.5649], ["N", 0.5049, 0.3379, 0.5656], ["N", 0.6664, 0.6682, 0.5658], ["N", 0.8371, 0.0046, 0.5645], ["N", 0.6678, 0.1715, 0.5642], ["N", 0.8372, 0.5043, 0.566], ["N", 0.0016, 0.8347, 0.5656], ["N", 0.0037, 0.3382, 0.5654], ["Ga", 0.167, 0.6671, 0.5256], ["Ga", 0.3332, 0.9993, 0.5248], ["Ga", 0.1664, 0.1672, 0.5243], ["Ga", 0.3337, 0.5005, 0.5254], ["Ga", 0.4996, 0.8329, 0.525], ["Ga", 0.5016, 0.3347, 0.5251], ["Ga", 0.6667, 0.6666, 0.5254], ["Ga", 0.8338, 0.0006, 0.5246], ["Ga", 0.6665, 0.1676, 0.5246], ["Ga", 0.8341, 0.5006, 0.5256], ["Ga", 0.0002, 0.833, 0.5252], ["Ga", 0.0008, 0.3346, 0.5252], ["N", 0.0, 0.5, 0.5118], ["N", 0.1667, 0.8333, 0.5118], ["N", 0.0, 0.0, 0.5118], ["N", 0.1667, 0.3333, 0.5118], ["N", 0.3333, 0.6667, 0.5118], ["N", 0.3333, 0.1667, 0.5118], ["N", 0.5, 0.5, 0.5118], ["N", 0.6667, 0.8333, 0.5118], ["N", 0.5, 0.0, 0.5118], ["N", 0.6667, 0.3333, 0.5118], ["N", 0.8333, 0.6667, 0.5118], ["N", 0.8333, 0.1667, 0.5118], ["Ga", 0.0, 0.5, 0.4714], ["Ga", 0.1667, 0.8333, 0.4714], ["Ga", 0.0, 0.0, 0.4714], ["Ga", 0.1667, 0.3333, 0.4714], ["Ga", 0.3333, 0.6667, 0.4714], ["Ga", 0.3333, 0.1667, 0.4714], ["Ga", 0.5, 0.5, 0.4714], ["Ga", 0.6667, 0.8333, 0.4714], ["Ga", 0.5, 0.0, 0.4714], ["Ga", 0.6667, 0.3333, 0.4714], ["Ga", 0.8333, 0.6667, 0.4714], ["Ga", 0.8333, 0.1667, 0.4714], ["N", 0.1667, 0.6667, 0.4582], ["N", 0.3333, 1.0, 0.4582], ["N", 0.1667, 0.1667, 0.4582], ["N", 0.3333, 0.5, 0.4582], ["N", 0.5, 0.8333, 0.4582], ["N", 0.5, 0.3333, 0.4582], ["N", 0.6667, 0.6667, 0.4582], ["N", 0.8333, 1.0, 0.4582], ["N", 0.6667, 0.1667, 0.4582], ["N", 0.8333, 0.5, 0.4582], ["N", 0.0, 0.8333, 0.4582], ["N", 1.0, 0.3333, 0.4582], ["Ga", 0.1667, 0.6667, 0.4179], ["Ga", 0.3333, 1.0, 0.4179], ["Ga", 0.1667, 0.1667, 0.4179], ["Ga", 0.3333, 0.5, 0.4179], ["Ga", 0.5, 0.8333, 0.4179], ["Ga", 0.5, 0.3333, 0.4179], ["Ga", 0.6667, 0.6667, 0.4179], ["Ga", 0.8333, 1.0, 0.4179], ["Ga", 0.6667, 0.1667, 0.4179], ["Ga", 0.8333, 0.5, 0.4179], ["Ga", 0.0, 0.8333, 0.4179], ["Ga", 1.0, 0.3333, 0.4179], ["N", 0.0, 0.5, 0.4047], ["N", 0.1667, 0.8333, 0.4047], ["N", 0.0, 0.0, 0.4047], ["N", 0.1667, 0.3333, 0.4047], ["N", 0.3333, 0.6667, 0.4047], ["N", 0.3333, 0.1667, 0.4047], ["N", 0.5, 0.5, 0.4047], ["N", 0.6667, 0.8333, 0.4047], ["N", 0.5, 0.0, 0.4047], ["N", 0.6667, 0.3333, 0.4047], ["N", 0.8333, 0.6667, 0.4047], ["N", 0.8333, 0.1667, 0.4047], ["Ga", 0.0, 0.5, 0.3643], ["Ga", 0.1667, 0.8333, 0.3643], ["Ga", 0.0, 0.0, 0.3643], ["Ga", 0.1667, 0.3333, 0.3643], ["Ga", 0.3333, 0.6667, 0.3643], ["Ga", 0.3333, 0.1667, 0.3643], ["Ga", 0.5, 0.5, 0.3643], ["Ga", 0.6667, 0.8333, 0.3643], ["Ga", 0.5, 0.0, 0.3643], ["Ga", 0.6667, 0.3333, 0.3643], ["Ga", 0.8333, 0.6667, 0.3643], ["Ga", 0.8333, 0.1667, 0.3643], ["N", 0.1667, 0.6667, 0.3511], ["N", 0.3333, 1.0, 0.3511], ["N", 0.1667, 0.1667, 0.3511], ["N", 0.3333, 0.5, 0.3511], ["N", 0.5, 0.8333, 0.3511], ["N", 0.5, 0.3333, 0.3511], ["N", 0.6667, 0.6667, 0.3511], ["N", 0.8333, 1.0, 0.3511], ["N", 0.6667, 0.1667, 0.3511], ["N", 0.8333, 0.5, 0.3511], ["N", 0.0, 0.8333, 0.3511], ["N", 1.0, 0.3333, 0.3511], ["H", 0.3333, 1.0, 0.3301], ["H", 0.1667, 0.1667, 0.3301], ["H", 0.3333, 0.5, 0.3301], ["H", 0.5, 0.8333, 0.3301], ["H", 0.6667, 0.6667, 0.3301], ["H", 0.6667, 0.1667, 0.3301], ["H", 0.8333, 0.5, 0.3301], ["H", 0.0, 0.8333, 0.3301], ["H", 1.0, 0.3333, 0.3301], ["Ga", 0.9931, 0.4964, 0.0008], ["Ga", 0.1664, 0.8312, 0.9999], ["Ga", 0.9982, 0.9991, 0.9997], ["Ga", 0.1656, 0.3311, 0.003], ["Ga", 0.3281, 0.6646, 0.0027], ["Ga", 0.329, 0.1614, 0.9983], ["Ga", 0.501, 0.4995, 0.0004], ["Ga", 0.6622, 0.829, 0.9987], ["Ga", 0.5008, 0.9972, 0.9999], ["Ga", 0.6649, 0.3278, 0.0005], ["Ga", 0.8294, 0.6629, 0.9993], ["Ga", 0.8374, 0.1649, 0.9987], ["N", 0.1616, 0.6637, 0.014], ["N", 0.3333, 0.9977, 0.0129], ["N", 0.1664, 0.1643, 0.0137], ["N", 0.3324, 0.4991, 0.014], ["N", 0.4968, 0.8294, 0.0135], ["N", 0.4965, 0.329, 0.0123], ["N", 0.6653, 0.666, 0.0135], ["N", 0.8304, 0.9965, 0.0124], ["N", 0.6701, 0.1628, 0.0131], ["N", 0.8284, 0.4966, 0.0139], ["N", 0.9988, 0.8321, 0.0121], ["N", 0.9981, 0.3318, 0.0135], ["Ga", 0.1657, 0.6666, 0.054], ["Ga", 0.3335, 0.9999, 0.0531], ["Ga", 0.1672, 0.1657, 0.0537], ["Ga", 0.3338, 0.5001, 0.0541], ["Ga", 0.5005, 0.8335, 0.0536], ["Ga", 0.4992, 0.3324, 0.0529], ["Ga", 0.6669, 0.6671, 0.0533], ["Ga", 0.8327, 0.9995, 0.0529], ["Ga", 0.6676, 0.1661, 0.0532], ["Ga", 0.8324, 0.4999, 0.0536], ["Ga", 0.9996, 0.833, 0.0529], ["Ga", 0.9989, 0.3329, 0.0537], ["N", 0.0, 0.5, 0.0667], ["N", 0.1667, 0.8333, 0.0667], ["N", 0.0, 0.0, 0.0667], ["N", 0.1667, 0.3333, 0.0667], ["N", 0.3333, 0.6667, 0.0667], ["N", 0.3333, 0.1667, 0.0667], ["N", 0.5, 0.5, 0.0667], ["N", 0.6667, 0.8333, 0.0667], ["N", 0.5, 0.0, 0.0667], ["N", 0.6667, 0.3333, 0.0667], ["N", 0.8333, 0.6667, 0.0667], ["N", 0.8333, 0.1667, 0.0667], ["Ga", 0.0, 0.5, 0.1071], ["Ga", 0.1667, 0.8333, 0.1071], ["Ga", 0.0, 0.0, 0.1071], ["Ga", 0.1667, 0.3333, 0.1071], ["Ga", 0.3333, 0.6667, 0.1071], ["Ga", 0.3333, 0.1667, 0.1071], ["Ga", 0.5, 0.5, 0.1071], ["Ga", 0.6667, 0.8333, 0.1071], ["Ga", 0.5, 0.0, 0.1071], ["Ga", 0.6667, 0.3333, 0.1071], ["Ga", 0.8333, 0.6667, 0.1071], ["Ga", 0.8333, 0.1667, 0.1071], ["N", 0.1667, 0.6667, 0.1203], ["N", 0.3333, 1.0, 0.1203], ["N", 0.1667, 0.1667, 0.1203], ["N", 0.3333, 0.5, 0.1203], ["N", 0.5, 0.8333, 0.1203], ["N", 0.5, 0.3333, 0.1203], ["N", 0.6667, 0.6667, 0.1203], ["N", 0.8333, 1.0, 0.1203], ["N", 0.6667, 0.1667, 0.1203], ["N", 0.8333, 0.5, 0.1203], ["N", 0.0, 0.8333, 0.1203], ["N", 1.0, 0.3333, 0.1203], ["Ga", 0.1667, 0.6667, 0.1606], ["Ga", 0.3333, 1.0, 0.1606], ["Ga", 0.1667, 0.1667, 0.1606], ["Ga", 0.3333, 0.5, 0.1606], ["Ga", 0.5, 0.8333, 0.1606], ["Ga", 0.5, 0.3333, 0.1606], ["Ga", 0.6667, 0.6667, 0.1606], ["Ga", 0.8333, 1.0, 0.1606], ["Ga", 0.6667, 0.1667, 0.1606], ["Ga", 0.8333, 0.5, 0.1606], ["Ga", 0.0, 0.8333, 0.1606], ["Ga", 1.0, 0.3333, 0.1606], ["N", 0.0, 0.5, 0.1738], ["N", 0.1667, 0.8333, 0.1738], ["N", 0.0, 0.0, 0.1738], ["N", 0.1667, 0.3333, 0.1738], ["N", 0.3333, 0.6667, 0.1738], ["N", 0.3333, 0.1667, 0.1738], ["N", 0.5, 0.5, 0.1738], ["N", 0.6667, 0.8333, 0.1738], ["N", 0.5, 0.0, 0.1738], ["N", 0.6667, 0.3333, 0.1738], ["N", 0.8333, 0.6667, 0.1738], ["N", 0.8333, 0.1667, 0.1738], ["Ga", 0.0, 0.5, 0.2142], ["Ga", 0.1667, 0.8333, 0.2142], ["Ga", 0.0, 0.0, 0.2142], ["Ga", 0.1667, 0.3333, 0.2142], ["Ga", 0.3333, 0.6667, 0.2142], ["Ga", 0.3333, 0.1667, 0.2142], ["Ga", 0.5, 0.5, 0.2142], ["Ga", 0.6667, 0.8333, 0.2142], ["Ga", 0.5, 0.0, 0.2142], ["Ga", 0.6667, 0.3333, 0.2142], ["Ga", 0.8333, 0.6667, 0.2142], ["Ga", 0.8333, 0.1667, 0.2142], ["N", 0.1667, 0.6667, 0.2274], ["N", 0.3333, 1.0, 0.2274], ["N", 0.1667, 0.1667, 0.2274], ["N", 0.3333, 0.5, 0.2274], ["N", 0.5, 0.8333, 0.2274], ["N", 0.5, 0.3333, 0.2274], ["N", 0.6667, 0.6667, 0.2274], ["N", 0.8333, 1.0, 0.2274], ["N", 0.6667, 0.1667, 0.2274], ["N", 0.8333, 0.5, 0.2274], ["N", 0.0, 0.8333, 0.2274], ["N", 1.0, 0.3333, 0.2274], ["H", 0.3333, 1.0, 0.2484], ["H", 0.1667, 0.1667, 0.2484], ["H", 0.3333, 0.5, 0.2484], ["H", 0.5, 0.8333, 0.2484], ["H", 0.6667, 0.6667, 0.2484], ["H", 0.6667, 0.1667, 0.2484], ["H", 0.8333, 0.5, 0.2484], ["H", 0.0, 0.8333, 0.2484], ["H", 1.0, 0.3333, 0.2484], ["O", 0.4276, 0.1125, 0.7088], ["Al", 0.9404, 0.1347, 0.7855], ["Al", 0.1837, 0.1988, 0.7429], ["O", 0.8032, 0.6421, 0.9623], ["Zn", 0.7857, 0.6138, 0.7429], ["Al", 0.4108, 0.7611, 0.7311], ["Al", 0.1081, 0.67, 0.734], ["O", 0.3169, 0.5061, 0.9174], ["O", 0.279, 0.9889, 0.7727], ["O", 0.4951, 0.4991, 0.6186], ["Al", 0.1588, 0.8449, 0.7897], ["O", 0.4725, 0.1767, 0.6575], ["O", 0.2504, 0.684, 0.8606], ["O", 0.2259, 0.4631, 0.6717], ["Zn", 0.2764, 0.9829, 0.733], ["Zn", 0.8017, 0.482, 0.9455], ["O", 0.8313, 0.6798, 0.6176], ["O", 0.9783, 0.7629, 0.7947], ["O", 0.1179, 0.0233, 0.7321], ["O", 0.9855, 0.6964, 0.8641], ["Al", 0.1181, 0.6982, 0.8438], ["O", 0.6405, 0.8139, 0.9612], ["Al", 0.0717, 0.4647, 0.6867], ["O", 0.9091, 0.3593, 0.667], ["Zn", 0.6179, 0.4865, 0.8883], ["Zn", 0.0495, 0.414, 0.8054], ["Zn", 0.4646, 0.8181, 0.8518], ["Al", 0.3876, 0.9926, 0.8313], ["O", 0.336, 0.6646, 0.618], ["O", 0.9705, 0.6948, 0.7214], ["O", 0.7843, 0.5233, 0.7781], ["O", 0.1659, 0.813, 0.9614], ["O", 0.9997, 0.8401, 0.6723], ["O", 0.5656, 0.1751, 0.768], ["Zn", 0.6177, 0.2314, 0.7255], ["O", 0.5868, 0.147, 0.9154], ["Zn", 0.8292, 0.0157, 0.6336], ["O", 0.1709, 0.8446, 0.6179], ["O", 0.2771, 0.8013, 0.725], ["O", 0.6774, 0.3439, 0.6179], ["O", 0.9333, 0.3958, 0.7712], ["O", 0.9103, 0.9827, 0.872], ["Al", 0.3211, 0.4961, 0.9524], ["O", 0.6343, 0.5114, 0.8476], ["Al", 0.3805, 0.2155, 0.685], ["O", 0.7712, 0.7822, 0.7596], ["Zn", 0.7105, 0.1589, 0.944], ["O", 0.2838, 0.2756, 0.7124], ["Al", 0.8437, 0.1891, 0.686], ["O", 0.5479, 0.864, 0.7089], ["O", 0.657, 0.6553, 0.7096], ["Al", 0.9638, 0.3254, 0.7379], ["O", 0.21, 0.8573, 0.8249], ["O", 0.0205, 0.0322, 0.9622], ["Zn", 0.1254, 0.2316, 0.6834], ["O", 0.6665, 0.4259, 0.7237], ["O", 0.6661, 0.3045, 0.9629], ["Zn", 0.7653, 0.9515, 0.7419], ["Zn", 0.6596, 0.6644, 0.9438], ["Al", 0.2614, 0.3585, 0.8954], ["O", 0.5199, 0.998, 0.9623], ["O", 0.4761, 0.6742, 0.8341], ["O", 0.3142, 0.1321, 0.9604], ["O", 0.1684, 0.3165, 0.6175], ["O", 0.7888, 0.2232, 0.7212], ["Zn", 0.6534, 0.1666, 0.6362], ["Zn", 0.507, 0.8363, 0.6379], ["O", 0.5168, 0.5516, 0.7879], ["O", 0.7932, 0.5549, 0.6718], ["Al", 0.1425, 0.6517, 0.9493], ["O", 0.0187, 0.0157, 0.616], ["O", 0.6802, 0.6739, 0.9046], ["Al", 0.0723, 0.065, 0.8891], ["O", 0.4863, 0.4057, 0.6776], ["Zn", 0.4909, 0.8247, 0.9442], ["Zn", 0.3285, 0.5027, 0.6366], ["Zn", 0.9929, 0.0803, 0.8375], ["O", 0.5098, 0.0045, 0.6147], ["Al", 0.2635, 0.6143, 0.8945], ["Al", 0.3554, 0.2589, 0.8496], ["Zn", 0.1993, 0.7022, 0.641], ["Zn", 0.9857, 0.9369, 0.7037], ["O", 0.0817, 0.6259, 0.6739], ["O", 0.9863, 0.2298, 0.8162], ["Al", 0.5773, 0.5948, 0.8236], ["O", 0.6823, 0.8552, 0.6152], ["O", 0.4065, 0.3427, 0.8834], ["Zn", 0.9932, 0.3197, 0.6336], ["Zn", 0.4931, 0.9894, 0.6869], ["Al", 0.6529, 0.8005, 0.694], ["Zn", 0.7344, 0.3357, 0.7731], ["Zn", 0.4792, 0.1602, 0.9447], ["Zn", 0.8476, 0.4728, 0.6409], ["O", 0.8256, 0.1757, 0.6143], ["Al", 0.9569, 0.585, 0.7877], ["O", 0.1727, 0.3396, 0.9641], ["O", 0.9485, 0.1409, 0.6605], ["O", 0.3642, 0.3873, 0.8269], ["O", 0.8168, 0.9464, 0.7047], ["O", 0.4976, 0.8099, 0.7633], ["Zn", 0.2813, 0.5089, 0.84], ["O", 0.2532, 0.5136, 0.7979], ["O", 0.4581, 0.9789, 0.862], ["Zn", 0.8253, 0.6551, 0.8441], ["O", 0.1136, 0.2083, 0.913], ["O", 0.0166, 0.2844, 0.7044], ["O", 0.0437, 0.2277, 0.7555], ["O", 0.2954, 0.6409, 0.9631], ["O", 0.4782, 0.5114, 0.963], ["Zn", 0.3521, 0.0048, 0.6358], ["Zn", 0.4795, 0.9748, 0.8997], ["O", 0.3228, 0.1716, 0.6134], ["O", 0.4145, 0.7815, 0.9074], ["Al", 0.9618, 0.6769, 0.6848], ["O", 0.965, 0.0005, 0.7986], ["Zn", 0.5795, 0.0082, 0.779], ["Zn", 0.5642, 0.6552, 0.7536], ["O", 0.1999, 0.4443, 0.8742], ["Zn", 0.4035, 0.719, 0.7971], ["O", 0.1258, 0.6176, 0.9138], ["O", 0.3004, 0.2704, 0.7716], ["Zn", 0.8535, 0.8201, 0.896], ["O", 0.3678, 0.8622, 0.6592], ["O", 0.2229, 0.1582, 0.6634], ["Zn", 0.6684, 0.679, 0.6333], ["O", 0.4029, 0.1583, 0.8273], ["Zn", 0.1395, 0.9632, 0.9448], ["O", 0.1217, 0.6888, 0.7702], ["Zn", 0.0008, 0.84, 0.633], ["Al", 0.0383, 0.186, 0.9475], ["O", 0.8771, 0.1773, 0.9593], ["Al", 0.8581, 0.822, 0.7921], ["O", 0.0545, 0.9256, 0.909], ["O", 0.5855, 0.7358, 0.6615], ["O", 0.067, 0.5039, 0.7231], ["O", 0.7721, 0.4708, 0.9066], ["Zn", 0.9554, 0.5868, 0.8967], ["Al", 0.6491, 0.5054, 0.6942], ["Al", 0.1741, 0.1625, 0.6293], ["O", 0.3908, 0.5924, 0.7306], ["O", 0.7714, 0.0598, 0.7721], ["O", 0.4636, 0.9155, 0.8105], ["O", 0.012, 0.5045, 0.6181], ["Al", 0.3429, 0.417, 0.7919], ["O", 0.0184, 0.5607, 0.82], ["O", 0.6789, 0.0838, 0.6692], ["Zn", 0.3683, 0.4756, 0.7004], ["Zn", 0.4021, 0.1765, 0.7855], ["Zn", 0.5035, 0.3342, 0.6341], ["O", 0.1784, 0.1518, 0.8604], ["O", 0.9891, 0.5143, 0.9631], ["O", 0.7487, 0.7415, 0.8199]]}, "definitions": "The barrier for holes is the channel's valence edge less the insulator's, and that for electrons is the insulator's conduction edge less the channel's. By our own rule, the glass's valence edge passes over one filled level for every 20 anions, which in oxides usually puts it 0.2 to 0.7 eV under the highest, and with nitrogen can put it further. Its conduction edge passes over up to as many empty levels that are spread over fewer than ten atoms.", "run_times": ["r²SCAN and HSE06 on the channel's crystal (4 atoms): 11 s on 16 vCPUs (Intel Xeon).", "melt, quench and vibrations of the glass with PET-MAD, 6 runs (132 atoms): 1,769 to 4,527 s each on 4 vCPUs (AMD EPYC, Intel Xeon).", "r²SCAN relaxation of the glass in the DFT code, 6 runs (132 atoms): 262 to 813 s each on 16 vCPUs (Intel Xeon).", "levels of the glass in the DFT code, once with HSE06 and twice with dielectric-dependent PBE0, 6 runs (132 atoms): 365 to 1,210 s each on 16 vCPUs (AMD EPYC, Intel Xeon).", "melt and quench of the insulator on the channel with PET-MAD, 10 runs (320 atoms): 1,174 to 2,878 s each on 16 vCPUs (AMD EPYC, Intel Xeon).", "r²SCAN relaxation of the stack in the DFT code, 10 runs (410 atoms): 334 to 1,357 s each on 16 vCPUs (Intel Xeon)."]}